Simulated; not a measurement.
{"formula": "Pb4V2O4(Se2O5)(SeO3)4", "space_group": "Fdd2", "property": "relaxed structure and ground state", "method": {"name": "vdW-DF2", "program": "VASP 6.6.1", "in_general": "The crystal is relaxed with density functional theory in VASP, a plane-wave PAW code, using vdW-DF2, a nonlocal van der Waals functional, with spin. DFT starts from a learned potential's guess (PET-MAD or PET-OMat) where that lies near the starting structure, and from the starting structure too where the guess goes far. A few collinear magnetic orders are tried wherever a moment survives, and the relaxation keeps the starting symmetry unless such an order lowers it. All this is at 0 K, for perfectly ordered crystals, without zero-point energy, spin–orbit coupling or a Hubbard U. VASP gives the energies, forces and stresses, and our own optimiser moves the atoms and the cell, with the stress corrected for the finite cutoff.", "caveats": ["Spin–orbit coupling, which is left out, may narrow this gap. In our tests on 186 insulators with lead, pooled over methods from PBE and r²SCAN to hybrids and G₀W₀, it took 0.3 eV off the gap in the median, and up to 1.4."]}, "structure": {"cell": {"a": 12.625, "b": 25.766, "c": 13.408}, "sites": [["Pb", "16b", 0.1028, 0.211, 0], ["Pb", "16b", 0.1211, 0.1292, 0.7204], ["V", "16b", 0.1079, 0.1328, 0.2567], ["Se", "16b", 0.0988, 0.0598, 0.9613], ["Se", "16b", 0.1052, 0.4503, 0.7235], ["Se", "16b", 0.1209, 0.0286, 0.5057], ["O", "8a", 0, 0, 0.4408], ["O", "16b", 0.0169, 0.4268, 0.534], ["O", "16b", 0.0282, 0.405, 0.7939], ["O", "16b", 0.0469, 0.2125, 0.5587], ["O", "16b", 0.051, 0.055, 0.839], ["O", "16b", 0.0625, 0.0562, 0.6103], ["O", "16b", 0.0585, 0.1686, 0.1635], ["O", "16b", 0.0674, 0.2243, 0.8034], ["O", "16b", 0.0718, 0.1557, 0.3958], ["O", "16b", 0.0766, 0.3312, 0.4611], ["O", "16b", 0.0848, 0.3699, 0.203]], "relaxed_in": "vdW-DF2", "starting_structure": "a measured one from the Crystallography Open Database", "before_relaxation": {"space_group": "Fdd2", "cell": {"a": 12.215, "b": 25.029, "c": 13.015}, "sites": [["Pb", "16b", 0.1076, 0.2117, 0], ["Pb", "16b", 0.1216, 0.1295, 0.722], ["V", "16b", 0.1074, 0.1321, 0.2568], ["Se", "16b", 0.0979, 0.0598, 0.9608], ["Se", "16b", 0.1096, 0.4501, 0.7256], ["Se", "16b", 0.118, 0.0287, 0.5089], ["O", "8a", 0, 0, 0.4459], ["O", "16b", 0.0154, 0.427, 0.5333], ["O", "16b", 0.0303, 0.4059, 0.7921], ["O", "16b", 0.0435, 0.2107, 0.5601], ["O", "16b", 0.0477, 0.0562, 0.8403], ["O", "16b", 0.0582, 0.0557, 0.6135], ["O", "16b", 0.0593, 0.1678, 0.1602], ["O", "16b", 0.0693, 0.2258, 0.8046], ["O", "16b", 0.0697, 0.1571, 0.3961], ["O", "16b", 0.0772, 0.3317, 0.4604], ["O", "16b", 0.0874, 0.3697, 0.2046]]}}, "values": {"volume_Å3_per_atom": 16.52, "density_g_per_cm3": 5.3, "formation_energy_eV_per_atom": -1.43, "band_gap_eV": 2.19, "least_direct_gap_eV": 2.2, "magnetic_order": "none"}, "measured": ["Measured at an unlisted temperature: a = 12.215 Å, b = 25.029 Å and c = 13.015 Å (Yeon et al., Inorganic Chemistry, 2011; COD 4327891). The relaxed volume is 9.6% larger. In the measured cell, the relaxed fractional coordinates put every atom within 0.07 Å of its measured place."], "notes_on_the_results": {"notes": ["Relaxed Pb₄V₂O₄(Se₂O₅)(SeO₃)₄: space group Fdd2, 66 atoms in the primitive cell, 16.52 Å³ per atom, 5.30 g/cm³", "Neighbours: Pb1 has 7 O at 2.51 to 2.96 Å [2 more O at 3.27 Å]. Pb2 has 6 O at 2.50 to 2.87 Å [2 more O at 3.18 to 3.19 Å]. V has 5 O (2 at 1.67 to 1.68 and 3 at 1.98 to 2.04 Å, the nearest two 110° apart). Se1, Se2 and Se3 have 3 O at 1.71 to 1.90 Å [SeO₃ trigonal pyramid]. O1 has 2 Se at 1.90 Å (126° apart). O2 has 1 Se at 1.79 Å and 1 V at 1.98 Å (Se–O–V 131°). O3 and O9 have 1 Se at 1.79 to 1.81 Å, 1 V at 2.01 to 2.04 Å (Se–O–V 127 to 130°) and 1 Pb at 2.77 to 2.87 Å. O4 has 1 Se at 1.71 Å and 1 Pb at 2.84 Å (Se–O–Pb 115°). O5 has 1 Se at 1.75 Å and 3 Pb (1 at 2.64, 1 at 2.80 and 1 at 2.96 Å). O6 has 1 Se at 1.74 Å and 1 Pb at 2.50 Å (Se–O–Pb 131°). O7 and O10 have 1 V at 1.67 to 1.68 Å and 1 Pb at 2.51 to 2.57 Å (V–O–Pb 134 to 144°). O8 and O11 have 1 Se at 1.72 to 1.76 Å and 2 Pb at 2.56 to 2.78 Å. The shortest Pb–V distance is 3.93 Å.", "DFT ends in this structure both from the starting structure and from a learned potential's guess.", "Formation energy: −1.430 eV per atom, from fcc Pb (space group Fm-3m), bcc V (space group Im-3m), trigonal Se (space group P3_121) and O₂ molecules.", "Magnetism: no moments survive from a start with parallel spins.", "Band gap (vdW-DF2): 2.19 eV, indirect, from Γ to a point near k = (0.57, 0, 0). At their nearest, the two edges' k-points lie 0.28 Å⁻¹ apart. The least direct gap is 2.20 eV, at a point near k = (0.29, 0, 0). Spin–orbit coupling, which is left out, may narrow this gap. In our tests on 186 insulators with lead, pooled over methods from PBE and r²SCAN to hybrids and G₀W₀, it took 0.3 eV off the gap in the median, and up to 1.4. Here k is in the reciprocal axes of the conventional cell."]}, "run_times": {"this_calculation": ["The learned potential PET-OMat, first guess at the structure, which DFT may not use (66 atoms): 19 s on 4 vCPUs (Intel Xeon).", "VASP, vdW-DF2 single point, 2 runs (66 atoms, 9 k-points, spin-polarised, light settings): 11 to 12 min each on 32 vCPUs (AMD EPYC).", "The learned potential PET-OMat, finite-difference Hessian to precondition DFT's relaxation, 4 runs (66 atoms): 16 to 19 s each on 4 vCPUs (Intel Xeon), summing to 71 s.", "VASP, vdW-DF2 relaxation, 4 runs (66 atoms): from 36 min (9 k-points, 4 steps) to 79 min (32 k-points, 3 steps) on 32 vCPUs (AMD EPYC), summing to 3.8 h.", "VASP, vdW-DF2 single point with band energies (66 atoms, 9 k-points, bands at 61 k-points): 91 min on 32 vCPUs (AMD EPYC).", "Together these used 181 vCPU-hours."]}}